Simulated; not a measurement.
{"material": "amorphous B₂Hf₂O₇ on SiGe₃", "family": "amorphous insulators on silicon, germanium and other cubic channels", "design": {"channel": "SiGe3", "host": "Hf", "guest": "B", "share": 0.5, "nitrogen": 0}, "what": "one cell of amorphous B₂Hf₂O₇", "formula": "Hf20B20O70", "method": "Quenched from the melt with the learned potential PET-MAD, which also gave the vibrations, and relaxed with its cell in r²SCAN (our DFT code). The gap with vibrations is from one snapshot, so its difference from the gap at rest is noisy. A gap is at Γ. It passes over one filled level for every 20 anions, and up to as many empty ones that are spread over fewer than ten atoms. The optical permittivity is from r²SCAN in VASP.", "check_against_measurements": {"summary": "This method failed its check, against internal photoemission from one group on 12 channels and photoemission from seven groups on silicon. Between channels, a change in the insulator's conduction edge over the channel's valence edge was 0.68 eV off (root mean square), where 0.5 was allowed and predicting no change gives 0.70. A change of insulator was 0.69 eV off for electrons, against 0.64, and 0.87 for holes, against 0.92. Without silica, both were about twice as far off as predicting no change. Against internal photoemission, the conduction edges of insulators other than silica lay 0.5 eV too low on silicon, on average, and 0.5 eV too high on germanium. Barriers for holes were 0.7 eV too high on average, and Al₂O₃'s and HfO₂'s on silicon 0.9 to 2.3 eV too high. Nine of the alloy channels weren't compared, SiGe among them. The channel's gap, which the barrier for electrons subtracts, is unchecked, as are the density, the permittivity and the bonds.", "properties": {}}, "caveats": ["By our own rule, a cell is partly crystallised if its cations' strongest Bragg peak is over half a perfect crystal's. Glassy ones have 0.15 to 0.4 of it, and some lie between.", "The hybrid's gaps of these glasses can miss those of real films by about 2 eV either way. Silica's is 9.9 eV against a measured 8.9 (Afanas'ev and Stesmans, 2000)."], "quench_ps": 13.8, "partly_crystallised": false, "density_g_cm3": 5.655, "optical_permittivity_zz": 3.09, "gap_ev": {"r2scan": 4.704, "hse06": 5.845, "dielectric_dependent_pbe0": 7.363, "dielectric_dependent_pbe0_with_vibrations": 7.469}, "cations": {"B": {"anions_around": 3.05, "median_bond_angstrom": 1.376}, "Hf": {"anions_around": 6.25, "median_bond_angstrom": 2.11}}, "largest_force_left_ev_angstrom": 0.021, "structure_from_learned_potential": {"lattice_angstrom": [[11.404, 0.0, 0.0], [0.0, 11.404, 0.0], [0.0, 0.0, 11.404]], "sites_fractional": [["O", 0.0358, 0.8351, 0.2079], ["Hf", 0.2645, 0.3609, 0.2758], ["O", 0.1382, 0.7563, 0.4257], ["O", 0.4231, 0.6324, 0.2427], ["O", 0.3839, 0.6599, 0.496], ["Hf", 0.5402, 0.5624, 0.5544], ["Hf", 0.4972, 0.7814, 0.1946], ["Hf", 0.2516, 0.2018, 0.7924], ["Hf", 0.7394, 0.6626, 0.0303], ["O", 0.0392, 0.1926, 0.7382], ["B", 0.675, 0.8123, 0.5749], ["O", 0.656, 0.2174, 0.6285], ["O", 0.8597, 0.5163, 0.0133], ["O", 0.4764, 0.4917, 0.0465], ["O", 0.2191, 0.0997, 0.6327], ["O", 0.2863, 0.609, 0.8488], ["B", 0.7807, 0.4293, 0.6209], ["O", 0.3975, 0.1404, 0.1654], ["O", 0.5873, 0.5481, 0.3847], ["O", 0.6287, 0.8337, 0.6842], ["B", 0.3596, 0.3864, 0.6922], ["B", 0.8983, 0.3412, 0.4445], ["B", 0.9336, 0.7702, 0.2187], ["O", 0.7433, 0.0817, 0.1986], ["O", 0.3784, 0.9863, 0.4627], ["O", 0.9798, 0.8166, 0.8209], ["O", 0.2218, 0.503, 0.3576], ["B", 0.5011, 0.0835, 0.1548], ["O", 0.2584, 0.3874, 0.7652], ["O", 0.0021, 0.6409, 0.9259], ["Hf", 0.6714, 0.98, 0.3609], ["B", 0.6064, 0.1352, 0.5595], ["O", 0.6891, 0.3933, 0.2098], ["O", 0.784, 0.087, 0.9976], ["O", 0.6531, 0.2892, 0.8741], ["Hf", 0.5407, 0.4844, 0.2214], ["O", 0.4793, 0.4566, 0.8496], ["B", 0.9472, 0.1929, 0.8179], ["O", 0.0371, 0.8576, 0.5657], ["O", 0.322, 0.2787, 0.9531], ["B", 0.5497, 0.7689, 0.7457], ["O", 0.593, 0.7855, 0.032], ["O", 0.5157, 0.9907, 0.2347], ["O", 0.1515, 0.6842, 0.6235], ["Hf", 0.3227, 0.0238, 0.3092], ["B", 0.1642, 0.5545, 0.1211], ["B", 0.5414, 0.4886, 0.9438], ["B", 0.9722, 0.5614, 0.0101], ["O", 0.6551, 0.5254, 0.9446], ["O", 0.3896, 0.0887, 0.7986], ["O", 0.719, 0.9016, 0.5105], ["Hf", 0.7277, 0.6632, 0.3503], ["O", 0.6681, 0.0536, 0.8282], ["B", 0.7031, 0.0936, 0.0829], ["Hf", 0.0765, 0.1682, 0.3451], ["O", 0.0519, 0.5247, 0.0901], ["O", 0.0008, 0.0654, 0.4822], ["O", 0.158, 0.1289, 0.9194], ["O", 0.8163, 0.3184, 0.3571], ["O", 0.3874, 0.4837, 0.6283], ["O", 0.5314, 0.062, 0.6231], ["O", 0.8762, 0.0921, 0.8098], ["O", 0.6693, 0.457, 0.5895], ["Hf", 0.0565, 0.0391, 0.6506], ["B", 0.8587, 0.0672, 0.2426], ["O", 0.6449, 0.6402, 0.1867], ["O", 0.4308, 0.365, 0.273], ["O", 0.1482, 0.2556, 0.1801], ["O", 0.8934, 0.7573, 0.3349], ["O", 0.413, 0.2805, 0.6917], ["Hf", 0.368, 0.9949, 0.6369], ["O", 0.1324, 0.9385, 0.7694], ["B", 0.1111, 0.7612, 0.5458], ["Hf", 0.0125, 0.9004, 0.3915], ["O", 0.1939, 0.6611, 0.1669], ["O", 0.8102, 0.721, 0.8839], ["Hf", 0.2841, 0.6644, 0.3553], ["O", 0.2534, 0.1998, 0.364], ["O", 0.1509, 0.9944, 0.3437], ["O", 0.5843, 0.1077, 0.071], ["O", 0.8506, 0.9803, 0.3272], ["Hf", 0.2372, 0.1646, 0.0623], ["O", 0.6217, 0.8146, 0.3167], ["O", 0.8655, 0.7326, 0.1301], ["B", 0.9284, 0.7244, 0.8756], ["O", 0.8179, 0.5205, 0.3164], ["Hf", 0.3142, 0.6628, 0.6852], ["O", 0.8137, 0.4518, 0.7343], ["O", 0.3432, 0.8323, 0.6749], ["O", 0.5097, 0.6639, 0.7041], ["O", 0.3303, 0.8359, 0.2634], ["O", 0.6209, 0.1204, 0.4421], ["Hf", 0.7862, 0.3937, 0.8882], ["B", 0.0881, 0.8627, 0.8475], ["Hf", 0.558, 0.1807, 0.772], ["B", 0.4922, 0.8068, 0.9646], ["O", 0.0112, 0.3066, 0.4235], ["B", 0.7714, 0.0769, 0.8756], ["O", 0.9204, 0.2819, 0.89], ["O", 0.956, 0.1239, 0.2201], ["O", 0.6743, 0.6993, 0.527], ["O", 0.869, 0.3901, 0.5489], ["O", 0.3944, 0.8189, 0.0367], ["Hf", 0.2047, 0.8336, 0.1065], ["B", 0.7747, 0.4102, 0.2919], ["O", 0.248, 0.4679, 0.1062], ["O", 0.1423, 0.8381, 0.9514], ["Hf", 0.323, 0.4608, 0.9312], ["O", 0.5013, 0.8122, 0.848], ["O", 0.2289, 0.0024, 0.1333]]}, "structure_after_r2scan": {"lattice_angstrom": [[10.714, 0.192, 0.262], [0.192, 11.79, -0.012], [0.262, -0.012, 11.414]], "sites_fractional": [["O", 0.0207, 0.8402, 0.2188], ["Hf", 0.2254, 0.3673, 0.3089], ["O", 0.1138, 0.762, 0.4471], ["O", 0.4077, 0.6187, 0.2567], ["O", 0.3652, 0.6579, 0.5134], ["Hf", 0.5404, 0.5708, 0.5716], ["Hf", 0.4867, 0.7578, 0.1948], ["Hf", 0.2641, 0.2068, 0.8148], ["Hf", 0.7453, 0.6426, 0.0368], ["O", 0.0909, 0.195, 0.7312], ["B", 0.6458, 0.8224, 0.5625], ["O", 0.6762, 0.2386, 0.586], ["O", 0.8934, 0.5209, 0.9901], ["O", 0.4722, 0.4684, 0.0701], ["O", 0.2327, 0.0421, 0.5855], ["O", 0.2866, 0.6053, 0.8663], ["B", 0.8143, 0.4529, 0.6213], ["O", 0.4038, 0.1367, 0.1555], ["O", 0.5803, 0.5455, 0.3997], ["O", 0.5659, 0.8595, 0.6542], ["B", 0.3545, 0.3968, 0.7136], ["B", 0.9457, 0.359, 0.4456], ["B", 0.925, 0.7657, 0.2309], ["O", 0.7413, 0.0588, 0.1646], ["O", 0.4417, 0.967, 0.4366], ["O", 0.9511, 0.8511, 0.8451], ["O", 0.1866, 0.5157, 0.3811], ["B", 0.4991, 0.0624, 0.129], ["O", 0.2498, 0.3915, 0.7915], ["O", 0.0126, 0.6658, 0.897], ["Hf", 0.6302, 0.9728, 0.3576], ["B", 0.6234, 0.1615, 0.5163], ["O", 0.6927, 0.3808, 0.2428], ["O", 0.8, 0.0738, 0.9633], ["O", 0.6811, 0.2895, 0.8405], ["Hf", 0.5281, 0.4681, 0.2471], ["O", 0.4813, 0.4523, 0.8703], ["B", 0.9852, 0.198, 0.8077], ["O", 0.0065, 0.8722, 0.5829], ["O", 0.3147, 0.2814, 0.9706], ["B", 0.4864, 0.7929, 0.7357], ["O", 0.5832, 0.7496, 0.0294], ["O", 0.5047, 0.9702, 0.2059], ["O", 0.1288, 0.7087, 0.6505], ["Hf", 0.319, 0.0116, 0.3099], ["B", 0.1666, 0.5575, 0.1243], ["B", 0.5441, 0.4698, 0.9665], ["B", 0.0034, 0.5742, 0.9662], ["O", 0.668, 0.4962, 0.9689], ["O", 0.4029, 0.0914, 0.772], ["O", 0.7043, 0.9029, 0.4986], ["Hf", 0.7205, 0.6562, 0.3488], ["O", 0.6926, 0.0624, 0.7834], ["B", 0.7094, 0.0693, 0.0497], ["Hf", 0.0603, 0.1556, 0.3481], ["O", 0.1082, 0.53, 0.0193], ["O", 0.9726, 0.0728, 0.488], ["O", 0.1682, 0.1226, 0.9356], ["O", 0.8685, 0.3256, 0.3585], ["O", 0.38, 0.492, 0.651], ["O", 0.5374, 0.0985, 0.5847], ["O", 0.9091, 0.1064, 0.7818], ["O", 0.6954, 0.4829, 0.5986], ["Hf", 0.0599, 0.0354, 0.6459], ["B", 0.8486, 0.0495, 0.2284], ["O", 0.6373, 0.6179, 0.1915], ["O", 0.4051, 0.3666, 0.3156], ["O", 0.1279, 0.2636, 0.1951], ["O", 0.8828, 0.753, 0.3477], ["O", 0.4183, 0.2954, 0.7032], ["Hf", 0.401, 0.987, 0.6239], ["O", 0.1243, 0.9504, 0.7798], ["B", 0.0858, 0.7754, 0.5666], ["Hf", 0.9826, 0.9033, 0.4039], ["O", 0.1673, 0.6612, 0.1719], ["O", 0.7951, 0.7204, 0.8902], ["Hf", 0.2638, 0.6619, 0.3738], ["O", 0.2492, 0.1696, 0.3519], ["O", 0.1363, 0.9834, 0.3562], ["O", 0.5831, 0.0749, 0.0351], ["O", 0.8282, 0.9721, 0.317], ["Hf", 0.2305, 0.166, 0.0835], ["O", 0.6148, 0.802, 0.306], ["O", 0.8639, 0.716, 0.1442], ["B", 0.9161, 0.7454, 0.8746], ["O", 0.8278, 0.5175, 0.3183], ["Hf", 0.2978, 0.6612, 0.7047], ["O", 0.8506, 0.4613, 0.7346], ["O", 0.356, 0.8294, 0.7014], ["O", 0.4973, 0.6728, 0.7141], ["O", 0.3147, 0.8232, 0.2728], ["O", 0.6421, 0.1359, 0.4015], ["Hf", 0.8094, 0.3916, 0.8799], ["B", 0.0708, 0.8874, 0.8643], ["Hf", 0.5805, 0.194, 0.7354], ["B", 0.484, 0.7937, 0.9648], ["O", 0.0673, 0.3136, 0.431], ["B", 0.7932, 0.0788, 0.8428], ["O", 0.9534, 0.2796, 0.885], ["O", 0.9526, 0.1067, 0.2166], ["O", 0.6588, 0.7096, 0.5273], ["O", 0.9093, 0.4193, 0.5418], ["O", 0.3786, 0.8042, 0.042], ["Hf", 0.1928, 0.8369, 0.1166], ["B", 0.7931, 0.4078, 0.3043], ["O", 0.241, 0.4647, 0.1496], ["O", 0.1245, 0.8594, 0.9663], ["Hf", 0.3087, 0.4594, 0.9548], ["O", 0.5014, 0.8242, 0.8547], ["O", 0.2272, 0.0007, 0.1459]]}, "run_times": ["r²SCAN and HSE06 on the channel's crystal in our DFT code (8 atoms): 227 s on 16 vCPUs (AMD EPYC).", "melt, quench and vibrations of the glass with PET-MAD, 6 runs (110 atoms): 899 to 1,088 s each on 4 vCPUs (Intel Xeon).", "r²SCAN relaxation of the glass in our DFT code, 6 runs (110 atoms): 247 to 1,365 s each on 16 vCPUs (AMD EPYC, Intel Xeon).", "levels of the glass in our DFT code, once with HSE06 and twice with dielectric-dependent PBE0, 6 runs (110 atoms): 320 to 625 s each on 16 vCPUs (AMD EPYC, Intel Xeon).", "melt and quench of the insulator on the channel with PET-MAD, 10 runs (236 atoms): 1,027 to 1,796 s each on 16 vCPUs (AMD EPYC).", "r²SCAN relaxation of the stack in our DFT code, 10 runs (236 atoms): 247 to 826 s each on 16 vCPUs (AMD EPYC, Intel Xeon)."]}